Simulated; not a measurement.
{"formula": "Cu5As2", "space_group": "Ibam", "property": "surface energy and work function", "of": {"face": "(1 1 0)", "termination": "half a plane of Cu, with As at 0.84 Å and Cu at 1.08 Å beneath it as cut"}, "method": {"name": "r²SCAN on a slab", "program": "dft", "known_error": "In our r²SCAN tests, work functions were 0.2 eV too low on average and up to 0.7 (37 faces of 16 crystals), and five elements' mean surface energies within 21% of measurement; compounds' are untested."}, "notes": ["The surface stress is rough: in our test on one face of a metal, it went from 0.8 to 1.9 N/m with the mesh and the thickness.", "The cut leaves half of one plane on each side, and a face that ends in a whole plane can have very different values.", "The cut breaks 39.2 Cu–Cu (2.59 to 3.00 Å) and 22.4 Cu–As (2.50 to 2.53 Å) bonds per nm², for the two new faces together.", "The slab is bare and stoichiometric. A learned potential (PET-OMat) chose its cut and starting positions, from which r²SCAN relaxed it, with its middle held. A reconstruction may have been missed, and no other thickness was tried."], "caution": "Some of these results are doubtful; see the notes after them.", "structure": {"cell": {"a": 5.937, "b": 11.457, "c": 5.531}, "sites": [["Cu", "4a", 0, 0, 0.25], ["Cu", "8g", 0, 0.2303, 0.25], ["Cu", "8j", 0.1909, 0.3961, 0], ["As", "8j", 0.2242, 0.6172, 0]], "relaxed_in": "r²SCAN", "starting_structure": "a measured one from the Crystallography Open Database", "slab": {"atoms": 28, "thickness_A": 10.5, "surface_cell": {"a": 5.53, "b": 7.02, "gamma": 66.8}}}, "values": {"surface_energy_J_per_m2": 0.73, "work_function_eV": 5.05, "tensile_surface_stress_averaged_over_directions_N_per_m": 0.8, "outer_atoms_move_out_from_slab_middle_A": {"Cu": -1.37}}, "ground_state": {"method": "r²SCAN", "program": "dft", "energy_above_hull_meV_per_atom": 52, "magnetic_order": "none"}, "notes_on_the_results": {"notes": ["Relaxing forms new Cu–Cu bonds of 2.54 Å in place of severed ones.", "It moves Cu atoms by up to 2.1 Å, so the values are of a face that has rearranged, and may no longer end as it was cut.", "Another cut of this face gives 0.74 J/m²."]}, "run_times": {"this_property": ["The learned potential PET-OMat, first guess at the structure, which DFT may not use (14 atoms): 11 s on 4 vCPUs (AMD EPYC).", "The learned potential PET-OMat, screening and relaxations of candidate slabs, 4 runs (at most 112 atoms): from 75 s (1 face) to 7.3 min (14 faces) on 16 vCPUs (AMD EPYC), summing to 12 min.", "r²SCAN relaxation in a fixed cell, 5 runs (cell with vacuum): from 36 s (28 atoms, 49 k-points, 5 steps) to 2.7 min (56 atoms, 25 k-points, 14 steps) on 16 vCPUs (AMD EPYC), summing to 7.0 min.", "r²SCAN single point, 10 runs: from 40 s (14 atoms, 1,300 k-points) to 2.1 min (84 atoms, 40 k-points, cell with vacuum) on 16 vCPUs (AMD EPYC), summing to 11 min.", "Together these used 8.1 vCPU-hours.", "These runs were for 5 cuts of its faces together."]}}